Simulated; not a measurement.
{"formula": "AgAuO2", "space_group": "P2_1/c", "property": "Seebeck coefficient against doping and temperature", "of": {"carriers": "electrons"}, "method": {"name": "Boltzmann equation at a constant relaxation time, on r²SCAN's bands with spin–orbit coupling", "program": "Our DFT code and BoltzTraP2 26.3.1", "known_error": "In our tests on 18 doped crystals with gaps under 1 eV in r²SCAN, it missed 76 measured coefficients by 24 μV/K in the median, and nine in ten by under 100."}, "notes": ["BoltzTraP2 interpolated the bands from 536 k-points that symmetry leaves distinct, and misses further points near the edges by about 1 meV.", "Each mass is that of one parabolic band with as many electrons and the same conductivity or Seebeck coefficient. Those are of the electrons alone, and count the undoped crystal's own among them.", "The values without an axis are for grains of all orientations side by side. In so low a symmetry the axes are the conductivity's principal ones, which are found anew at each doping and temperature.", "While one sign of carrier conducts, the coefficient depends on how the relaxation time changes with energy, and not on its length. The second set of values has scattering in proportion to the density of states, which in doped crystals missed measurements by more, nearly always falling short, and sometimes had the wrong sign.", "The highest power factor is sought among the dopings of 10¹⁷ to 10²¹ per cm³ that give the coefficient the carriers' own sign, and leave the Fermi level within 0.5 eV of the gap.", "Doping only moves the Fermi level in the static crystal's bands, which is crude at 10²¹ per cm³. Phonon drag and polarons are left out, and whether the crystal can be so doped or so heated isn't calculated.", "The remaining notes are on the crystal's structure and ground state.", "r²SCAN puts Cu's and Ag's filled d levels too high, so such a compound's gap is typically 0.8 to 1.5 eV too narrow, and can close."], "caution": "Some of these results are doubtful; see the notes after them.", "values": {"net_doping_per_cm3": [1e+18, 1e+19, 1e+20, 1e+21], "seebeck_coefficient_microvolt_per_K": {"300 K": [-565, -368, -179, -48], "600 K": [-646, -451, -257, -88], "900 K": [-329, -479, -302, -121]}, "seebeck_coefficient_with_scattering_by_density_of_states_microvolt_per_K": {"300 K": [-520, -324, -143, -27], "600 K": [-603, -408, -215, -53], "900 K": [-364, -438, -257, -77]}, "seebeck_coefficient_by_axis_microvolt_per_K": {"best conducting": {"300 K": [-561, -364, -175, -44], "600 K": [-642, -445, -251, -81], "900 K": [-501, -483, -294, -112]}, "second": {"300 K": [-568, -371, -182, -51], "600 K": [-650, -457, -262, -94], "900 K": [-216, -475, -308, -126]}, "third": {"300 K": [-584, -387, -197, -59], "600 K": [-661, -476, -280, -109], "900 K": [1, -469, -330, -147]}}, "conductivity_over_relaxation_time_1e18_per_ohm_m_s": {"300 K": [0.037, 0.37, 3.7, 34], "600 K": [0.036, 0.36, 3.6, 33], "900 K": [0.096, 0.35, 3.4, 30]}, "conductivity_over_relaxation_time_by_axis_1e18_per_ohm_m_s": {"best conducting": {"300 K": [0.075, 0.74, 7.3, 63], "600 K": [0.07, 0.69, 6.8, 59], "900 K": [0.15, 0.65, 6.2, 54]}, "second": {"300 K": [0.028, 0.28, 2.8, 27], "600 K": [0.028, 0.28, 2.8, 27], "900 K": [0.085, 0.28, 2.7, 25]}, "third": {"300 K": [0.0096, 0.097, 1.0, 13], "600 K": [0.011, 0.11, 1.1, 13], "900 K": [0.05, 0.13, 1.2, 13]}}, "undoped_seebeck_coefficient_microvolt_per_K": {"600 K": -237, "900 K": -192}, "undoped_seebeck_coefficient_with_scattering_by_density_of_states_microvolt_per_K": {"600 K": -214, "900 K": -263}, "undoped_seebeck_coefficient_by_axis_microvolt_per_K": {"best conducting": {"600 K": -608, "900 K": -432}, "second": {"600 K": -116, "900 K": -65}, "third": {"600 K": 379, "900 K": 175}}, "undoped_conductivity_over_relaxation_time_1e18_per_ohm_m_s": {"600 K": 0.003, "900 K": 0.084}, "undoped_conductivity_over_relaxation_time_by_axis_1e18_per_ohm_m_s": {"best conducting": {"600 K": 0.0042, "900 K": 0.12}, "second": {"600 K": 0.0026, "900 K": 0.078}, "third": {"600 K": 0.002, "900 K": 0.052}}, "undoped_carriers_of_each_sign_per_cm3": {"600 K": 5.2e+16, "900 K": 1.6e+18}, "fermi_level_above_the_conduction_band_bottom_eV": {"300 K": [-0.11, -0.05, 0.03, 0.2], "600 K": [-0.27, -0.15, -0.02, 0.19], "900 K": [-0.38, -0.26, -0.08, 0.17]}, "conductivity_mass_in_electron_masses": {"300 K": [0.76, 0.76, 0.76, 0.82], "600 K": [0.78, 0.78, 0.79, 0.86], "900 K": [0.83, 0.83, 0.84, 0.92]}, "seebeck_mass_in_electron_masses": {"300 K": [1.7, 1.7, 1.7, 1.6], "600 K": [1.7, 1.7, 1.7, 1.5], "900 K": [1.6, 1.6, 1.6, 1.5]}, "highest_power_factor_over_relaxation_time_1e10_W_per_m_K2_s": {"300 K": 12, "600 K": 31, "900 K": 48}, "doping_at_that_power_factor_per_cm3": {"300 K": 2e+20, "600 K": 4e+20, "900 K": 6e+20}, "seebeck_coefficient_at_that_power_factor_microvolt_per_K": {"300 K": -137, "600 K": -149, "900 K": -160}, "gap_of_these_bands_eV": 0.83}, "structure": {"cell": {"a": 5.663, "b": 3.852, "c": 5.478, "beta": 104.6}, "sites": [["Ag", "2a", 0, 0, 0], ["Au", "2d", 0.5, 0, 0.5], ["O", "4e", 0.3021, 0.2062, 0.7202]], "relaxed_in": "r²SCAN", "starting_structure": "a calculated one from the Materials Project"}, "ground_state": {"method": "r²SCAN", "program": "our DFT code", "energy_above_hull_meV_per_atom": 0, "magnetic_order": "none"}, "notes_on_the_results": {"notes": ["The undoped crystal's own electrons and holes change the coefficient by 10 μV/K or more up to 10¹⁹ per cm³ at 900 K, and the second set's often at heavier doping and lower temperature too. Those values hang on the gap, and on giving electrons and holes the same relaxation time. r²SCAN usually makes a gap too narrow. HSE06 gives these bands a gap of 1.85 eV.", "The bands have a gap of 0.83 eV, against a gap of 0.80 eV without spin–orbit coupling.", "Within 0.3 eV of their bottom, the conduction bands have minima at a point near k = (0.32, 0, −0.35) (2 valleys). Here k is in the reciprocal axes of the conventional cell. Valleys with a barrier of under 15 meV between them count as one.", "The undoped values hang on the gap, and the coefficient above all on the assumption that electrons and holes have the same relaxation time. At 600 K they hold only for a perfect crystal, since a real one's defects can outnumber so few carriers. At 300 K the gap is too wide for the sums to give them.", "The remaining notes are on the crystal's structure and ground state.", "Only estimates put some other structures of this formula higher, so one may still be lower. They rest partly on a stored DFT result in VASP's r²SCAN, shifted by a fit to the scale of our DFT code's r²SCAN, and partly on a structure that a learned potential relaxed, and DFT didn't."]}, "run_times": {"this_property": ["Our DFT code, r²SCAN+SOC single point with band energies, 3 runs (8 atoms, 150 k-points): from 13 s (bands at 100 k-points) to 24 s (bands at 227 k-points) on 16 vCPUs (AMD EPYC), summing to 61 s.", "BoltzTraP2, band interpolation and Boltzmann transport (8 atoms, 6 bands, 536 irreducible k-points): 8 s on 4 vCPUs (AMD EPYC).", "BoltzTraP2, band interpolation and search for valleys (8 atoms, 6 bands, 536 irreducible k-points): 5 s on 4 vCPUs (AMD EPYC).", "Together these used 17 vCPU-minutes."]}}